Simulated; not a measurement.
{"formula": "ZnZrF6", "space_group": "Fm-3m", "property": "orbital make-up of the electronic states", "method": {"name": "r²SCAN, with Löwdin's projections of the states", "program": "our DFT code", "known_error": "In our tests on 61 crystals, our DFT code and VASP agreed within 0.05 eV on a centre and 1 point on a share nine times in ten, but another choice of orbitals often changes a share by 10 to 60% of itself, and typically moves a centre by 0.1 eV, or by 0.3 for an early metal's d and 0.7 for a metal's p."}, "notes": ["Our DFT code projects the states on free atoms' orbitals, made orthogonal by Löwdin's method, and our own script averages over energy, so counts and shares are approximate.", "A shell's centre is the mean energy of the middle 80% of its filled states, over all its element's atoms, and its marks are the means around their 10% and 90% points. Its count includes its share of the bonds, so a formally empty shell has one too.", "What a shell has below the lowest energy that is counted, as in the 2s bands of N, O and F, is left out, so its count can be short.", "In our tests against measurement (in arXiv:1505.05245 and arXiv:2007.11150), r²SCAN put the d states of Zn and Cd 1.6 to 3.2 eV too high.", "Energies are from the valence-band top, and states are counted down to −12 eV, or −17 for Zn 3d. A shell may have gaps between its marks, so its centre is a mean and needn't be a level. Weight in a distant band can pull a mark far out, and the centre too.", "The shares of the highest filled and the lowest empty state are means over any states that are degenerate with them. Those within 0.3 eV can differ, since a flatter band nearby can outweigh that state.", "The rest of the states lies in shells that aren't named, such as most elements' outer s, or in no orbital, as between the atoms. Most metals' empty p shells aren't projected on, so their neighbours' counts and shares take in part of that weight.", "The remaining notes are on the crystal's structure and ground state.", "The gap of a halide in r²SCAN is typically 25 to 35% too narrow, by our tests."], "values": {"filled_shells": {"Zn 3d": {"electrons_per_atom": 10.0, "centre_eV": -2.11, "lower_mark_eV": -4.0, "upper_mark_eV": -0.3}, "Zr 4d": {"electrons_per_atom": 1.5, "centre_eV": -3.07, "lower_mark_eV": -4.7, "upper_mark_eV": -1.7}, "F 2p": {"electrons_per_atom": 5.6, "centre_eV": -2.14, "lower_mark_eV": -4.1, "upper_mark_eV": -0.9}}, "shares_within_0.3_eV_of_the_valence_band_top_percent": {"Zn 3d": 48, "F 2p": 48, "Zr 4d": 1, "the rest": 3}, "shares_within_0.3_eV_of_the_conduction_band_bottom_percent": {"Zr 4d": 81, "F 2p": 15, "the rest": 4}, "shares_of_the_highest_filled_state_percent": {"F 2p": 52, "Zn 3d": 46, "the rest": 2}, "shares_of_the_lowest_empty_state_percent": {"Zr 4d": 79, "F 2p": 14, "the rest": 7}}, "structure": {"cell": {"a": 8.054}, "sites": [["Zn", "4a", 0, 0, 0], ["Zr", "4b", 0.5, 0.5, 0.5], ["F", "24e", 0.2502, 0, 0]], "relaxed_in": "r²SCAN", "starting_structure": "a calculated one from the Materials Project"}, "ground_state": {"method": "r²SCAN", "program": "our DFT code", "energy_above_hull_meV_per_atom": 19, "magnetic_order": "none"}, "run_times": {"this_property": ["Our DFT code, r²SCAN single point with density of states (8 atoms, 6×6×6 k-mesh, 12×12×12 k-mesh for the density of states): 10 s on 4 vCPUs (AMD EPYC)."]}}